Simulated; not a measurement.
{"formula": "Co2MnGe", "space_group": "Fm-3m", "property": "optical response and colour of a metal", "method": {"name": "r²SCAN", "program": "dft", "known_error": "In our tests on 21 metals, its reflectance near 633 nm missed the measured one by 4 percentage points in the median, but by 19 to 28 in copper, TiN and AuAl₂, and in an earlier test by 38 in VN."}, "notes": ["The spectrum is that of independent particles, without local fields or spin–orbit coupling. The free electrons' damping isn't calculated, but taken as 0.1 eV. The transitions between bands are smeared by 0.1 eV, and their lifetimes, which would smooth peaks and dips, are left out.", "A reflectance is a flat surface's at normal incidence, and the colour is that of its mirror reflection in daylight. They and ε are means over polarisations. The film is free-standing and has that mean ε, and the sunlight is AM1.5G. The sphere is far smaller than the wavelength, and a value for a range is a mean over photon energy.", "These are the figures of the magnetic order that is given, and can change much with that order. The plasma energy and colour can be far off if the moments are false.", "The lowest plasmon is taken as the first energy at which ε₁ rises through zero with an ε₂ under 2, or under 5 if that zero is sharp. The strongest peak of energy loss can lie far higher. Over 8 eV ε₁ often grazes zero, so the plasmon can be many eV wide, and another zero could have counted. Its energy hasn't been tested against measurement.", "The remaining notes are on the crystal's structure and ground state.", "r²SCAN can give a metal moments that are too large, or that the real one lacks, and can choose the wrong order."], "structure": {"cell": {"a": 5.685}, "sites": [["Co", "8c", 0.25, 0.25, 0.25], ["Mn", "4a", 0, 0, 0], ["Ge", "4b", 0.5, 0.5, 0.5]], "relaxed_in": "r²SCAN", "starting_structure": "a calculated one from the Materials Project"}, "values": {"unscreened_plasma_energy_of_free_electrons_eV": 4.87, "lowest_plasmon_eV": 17.84, "interband_onset_eV": null, "reflectance_percent": {"450 nm": 53, "550 nm": 43, "633 nm": 38, "650 nm": 38}, "permittivity_at_633_nm": {"ε1": 13, "ε2": 9.9}, "interband_ε2": {"0.5 eV": 24, "0.75 eV": 12, "1 eV": 9.8, "1.25 eV": 8.3, "1.5 eV": 7.5, "2 eV": 9.9, "3 eV": 26, "5 eV": 7.0}, "colour_CIELAB": {"L*": 72, "a*": -2, "b*": -9, "C*": 10}, "sunlight_absorbed_by_an_opaque_piece_percent": 51, "daylight_through_a_10_nm_film_percent": 29, "absorption_of_a_small_sphere_in_water_um2_per_um3": {"400 to 700 nm": 7.0, "700 to 1350 nm": 9.1}, "mean_interband_ε2_from_800_to_2500_nm": 11}, "ground_state": {"method": "r²SCAN", "program": "dft", "energy_above_hull_meV_per_atom": 0, "magnetic_order": "ferromagnetic"}, "notes_on_the_results": {"notes": ["The DFT code found the electrons' ground state again for the spectrum, with its own PAW datasets, at the structure that an earlier build had relaxed. The spectrum's ε₁ includes, at each photon energy, the part from the empty bands above those that are summed, and from the atoms' cores where their datasets allow that.", "The mean ε₁ first rises through zero at 1.27 eV, but with an ε₂ of 9.2 that is too damped to count as a plasmon. The lowest zero that is sharp, or has little loss, is the plasmon at 17.84 eV.", "Up to 8 eV, the mean ε₂ of the transitions between bands has local peaks of 32 at 3.2 eV and 8.8 at 5.6 eV. It is already over 1 at 0.3 eV, the lowest energy that is looked at, so no onset is given. A clear window, in which it stays under 1 just above the plasmon, is looked for only where the plasmon lies under 5 eV.", "Between 0.5 and 5 eV, a small sphere of it in water absorbs with its most prominent peak at 4.96 eV, where its cross-section for each volume is 62 μm² per μm³ and ε is −0.33 + 7.1i. The sphere's plasmon needs ε₁ near −3.5 and a small ε₂.", "ε₁ only grazes zero at the plasmon of 17.84 eV, so a small change in ε₁ would remove that crossing. At energies just above the plasmon it stays under 0.01, and it turns negative again at 17.93 eV. Its widest positive stretch after that is from 21.60 eV to the spectrum's end, at 24.00 eV."]}, "run_times": {"this_property": ["r²SCAN single point with independent-particle optics (4 atoms, 17×17×17 k-mesh, 31 empty bands, k·p interpolation between the k-points, spin-polarised): 40 s on 16 vCPUs (Intel Xeon)."]}}